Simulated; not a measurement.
{"formula": "Pt6Cu5Ge", "space_group": "Cmmm", "property": "plasma frequency and Fermi velocity", "method": {"name": "r²SCAN", "program": "The DFT code and BoltzTraP2 26.3.1", "known_error": "In our tests on 28 metals, its plasma frequencies missed the measured ones by 13% in the median and were mostly too high, most of all in the magnets Fe and FeSn, at 1.7 and 2.6 times the measured."}, "notes": ["BoltzTraP2 interpolated the bands from 3860 irreducible k-points. The sums over the Fermi surface are at 300 K, without spin–orbit coupling. The plasma frequency is Drude's, unscreened. All electrons are taken to have one mean free path λ, which isn't calculated. Correlations that make electrons heavier are left out."], "values": {"plasma_frequency_eV": 5.92, "rms_fermi_velocity_1e5_m_per_s": 7.02, "resistivity_times_mean_free_path_1e-16_ohm_m2": 10.3, "lowest_plasma_frequency_eV": 5.36, "highest_plasma_frequency_eV": 6.61, "resistivity_times_mean_free_path_along_best_axis_1e-16_ohm_m2": 8.72, "resistivity_times_mean_free_path_along_worst_axis_1e-16_ohm_m2": 12.0}, "structure": {"cell": {"a": 3.977, "b": 11.919, "c": 6.9}, "sites": [["Pt", "4k", 0, 0, 0.2615], ["Pt", "8n", 0, 0.3345, 0.2484], ["Cu", "2b", 0.5, 0, 0], ["Cu", "4i", 0, 0.165, 0], ["Cu", "4j", 0, 0.1755, 0.5], ["Ge", "2c", 0.5, 0, 0.5]], "relaxed_in": "r²SCAN", "starting_structure": "a calculated one from the Alexandria database"}, "ground_state": {"method": "r²SCAN", "program": "dft", "energy_above_hull_meV_per_atom": 0, "magnetic_order": "none"}, "notes_on_the_results": {"notes": ["The plasma frequency is 6.61 eV along c, 5.71 along a and 5.36 along b, with a root mean square of 5.92. On their own k-mesh, these sums have 0.37 states per eV and atom at the Fermi level.", "The resistivity times λ is 8.72 × 10⁻¹⁶ Ω m² along c, 10.8 along a and 12.0 along b, with a harmonic mean of 10.3."]}, "run_times": {"this_property": ["r²SCAN single point with band energies, 14 runs (12 atoms, 300 k-points): from 13 s (bands at 88 k-points) to 38 s (bands at 714 k-points) on 16 vCPUs (AMD EPYC), summing to 6.0 min.", "BoltzTraP2, band interpolation and Boltzmann transport, 4 runs (12 atoms, 9 bands): from 9 s (88 irreducible k-points) to 26 s (1,428 irreducible k-points) on 4 vCPUs (AMD EPYC), summing to 59 s.", "BoltzTraP2, band interpolation and Boltzmann transport (12 atoms, 9 bands, 3,860 irreducible k-points): 91 s on 32 vCPUs (AMD EPYC).", "Together these used 2.5 vCPU-hours."]}}